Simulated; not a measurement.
{"material": "amorphous In₁₁Sn₇Se₅₂Te₃₀", "nominal_atomic_percent": {"In": 11.0, "Se": 52.0, "Sn": 7.0, "Te": 30.0}, "how_its_cells_were_made": "A learned potential (a NEP) cooled 6 melts of about 100 atoms (starting temperature 1200 K) at 0.7 to 2.1 K/ps, under 0.3 GPa, and another, PET-MAD, annealed them. VASP, in r²SCAN+rVV10 without spin, then relaxed each glass's atoms and volume at 0 K. The melts were cooled under a load, which was chosen to bring six trial glasses near their measured densities. So fast a quench leaves more disorder than a real glass has, and the composition may really crystallise or unmix.", "cell": "Number 2 of 6. One cell's values scatter about the glass's.", "atoms_in_the_cell": {"In": 12, "Se": 53, "Sn": 7, "Te": 30}, "structure": {"method": "A learned potential's quench, last relaxed in r²SCAN+rVV10 by our DFT code.", "cubic_cell_side_angstrom": 14.72, "positions_angstrom": {"In": [[0.35, 7.53, 5.49], [10.97, 8.83, 12.06], [12.92, 11.47, 10.12], [0.33, 14.46, 10.99], [9.83, 12.89, 7.61], [1.87, 5.17, 7.91], [7.48, 0.91, 7.83], [13.74, 13.74, 7.34], [7.67, 8.87, 14.32], [4.5, 3.03, 6.47], [12.95, 4.75, 6.89], [12.12, 10.45, 6.36]], "Se": [[6.45, 1.62, 10.19], [10.65, 4.1, 7.92], [8.42, 11.77, 4.41], [1.83, 1.83, 11.58], [3.52, 5.19, 14.65], [11.5, 11.44, 12.39], [13.54, 1.57, 6.52], [2.8, 6.07, 10.93], [13.11, 6.86, 3.17], [0.59, 4.83, 5.65], [11.61, 12.98, 5.67], [4.42, 0.31, 6.41], [11.64, 8.0, 14.48], [13.63, 0.39, 13.55], [3.73, 14.68, 2.76], [14.41, 10.12, 4.75], [2.89, 2.79, 8.53], [10.77, 6.56, 10.68], [6.81, 2.79, 2.35], [6.8, 5.21, 11.89], [11.84, 0.97, 2.29], [13.64, 8.84, 11.09], [0.7, 11.95, 11.6], [7.95, 11.49, 0.18], [6.04, 11.85, 1.53], [12.11, 4.33, 4.3], [3.83, 3.48, 3.96], [1.8, 10.26, 0.7], [5.42, 8.14, 0.63], [4.26, 1.52, 13.12], [1.56, 7.96, 7.92], [9.97, 0.55, 8.77], [3.75, 13.12, 13.69], [12.94, 4.09, 0.72], [10.72, 8.77, 4.79], [9.58, 0.96, 4.92], [7.3, 13.14, 7.08], [12.57, 7.48, 7.01], [14.29, 11.12, 7.84], [10.63, 10.64, 8.66], [8.18, 9.22, 11.74], [1.59, 14.31, 8.4], [7.89, 7.28, 8.03], [3.01, 9.81, 11.48], [0.62, 13.35, 4.58], [12.03, 2.93, 11.86], [14.34, 4.9, 9.46], [6.53, 6.52, 4.06], [0.46, 1.86, 2.59], [4.41, 5.8, 7.09], [7.13, 3.32, 6.78], [12.73, 14.17, 9.85], [8.48, 13.15, 10.91]], "Sn": [[14.07, 7.4, 9.08], [11.05, 1.87, 6.84], [8.29, 3.07, 4.43], [4.03, 5.97, 4.58], [13.91, 14.25, 2.54], [13.96, 10.77, 13.63], [8.24, 6.88, 10.57]], "Te": [[5.77, 14.28, 4.41], [0.27, 2.68, 13.41], [2.37, 7.76, 3.37], [10.15, 13.97, 1.44], [0.36, 13.35, 0.09], [11.89, 11.77, 1.8], [5.13, 3.87, 10.22], [3.76, 11.54, 6.34], [6.38, 5.95, 1.58], [3.47, 2.65, 0.43], [4.61, 14.08, 9.96], [9.74, 10.1, 2.91], [9.39, 6.99, 0.73], [3.73, 10.59, 13.93], [8.43, 2.83, 0.2], [7.4, 9.77, 7.92], [4.72, 9.18, 7.22], [2.67, 12.03, 8.89], [6.96, 0.56, 14.0], [9.8, 5.36, 4.21], [1.49, 5.78, 13.19], [4.59, 7.8, 11.38], [0.1, 5.57, 1.73], [6.44, 10.38, 3.57], [9.48, 2.75, 11.77], [12.04, 5.2, 13.21], [9.43, 14.69, 12.61], [2.0, 0.92, 4.39], [5.93, 12.9, 12.08], [13.85, 9.33, 2.39]]}}, "density": {"method": "The volume that VASP's r²SCAN+rVV10 gave after the learned potential's quench.", "known_error": "It was about 4% under the measured density in 32 chalcogenide glasses and films.", "g_per_cm3": 5.32}, "thermal_conductivity": {"method": "Calculated by the harmonic theory of Allen and Feldman, in r²SCAN+rVV10 without spin, by our plane-wave PAW DFT code. That relaxed the cell's atoms again at its volume, to 0.003 eV/Å, and found its force constants by perturbation theory, at 300 eV and Γ. They were interpolated to 4×4×4 wavevectors, with the long-ranged forces of the Born charges. A mode's diffusivity sums its couplings to the others by the heat flux, and we gave that sum's delta function a Gaussian's standard deviation of 0.31 meV, which is four spacings of the lower half of the modes. The modes have Bose–Einstein statistics, and the structure is frozen at every temperature. Anharmonicity, the long free paths of sound waves, any electrons' heat and a film's interfaces are left out.", "known_error": "It usually reads low, and it failed its check on changes. For about 35 chalcogenide glasses and films at room temperature, it gave a median of about 0.75 of the measured value, and 0.6 to 1.15 for eight in ten. Most bulk selenides read about 0.7, as did Ge₂Sb₂Te₅, the best-measured film, while one laboratory's films and two Te-rich glasses mostly read high. It followed the changes among bulk Ge–Ga–Se glasses, but among like tellurides it did worse than assuming none. Other temperatures are unchecked, and many such glasses soften or crystallise below 600 K.", "at_300_k_w_per_m_k": 0.159, "along_x_y_and_z_at_300_k_w_per_m_k": [0.17, 0.163, 0.146], "by_temperature_w_per_m_k": {"100 K": 0.146, "150 K": 0.154, "200 K": 0.157, "250 K": 0.158, "300 K": 0.159, "400 K": 0.16, "500 K": 0.161, "600 K": 0.161}}, "dielectric_response": {"method": "Perturbation theory in r²SCAN+rVV10 by our DFT code, on one shifted k-point, with the ions' part from the harmonic modes at Γ. One soft mode can dominate that part in a cell.", "known_error": "These weren't checked against measurements, and defect levels in a quenched cell's gap can inflate them. In 99 chalcogenide cells the electronic constant was a median 6% above that of a method in VASP, and the static one 9%. In this cell, the program warned that the k-points may be too few for this response.", "electronic_dielectric_constant": 12.4, "static_dielectric_constant": 29.7, "mean_born_charges_e": {"In": 3.35, "Se": -1.7, "Sn": 3.39, "Te": 0.88}}, "notes_on_the_results": {"remarks": ["1 of the 6 melts showed Bragg peaks at first, and ended amorphous only when cooled again, faster."]}, "run_times": ["r²SCAN+rVV10 relaxation, perturbation theory with a field and Allen–Feldman sums in our DFT code (102 atoms): 2,919 s on 16 vCPUs (AMD EPYC)."]}